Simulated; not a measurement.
{"property": "hyperfine couplings of a paramagnetic defect, as ESR and ENDOR would see them", "host": "SiGe, ordered as zinc blende (the real alloy is random)", "formula": "SiGe", "defect": "Au on a site of Si", "symbol": "Au_Si", "charge": 0, "spin_S": "1/2", "method": "Every coupling is calculated by DFT, and not measured, in the plane-wave PAW program VASP 6.6.1 (a patched build), with the tensors as in Szász, Hornos, Marsman and Gali (Phys. Rev. B 88, 075202). Each is under its method's name: the screened hybrid HSE06; DD-PBE0, an unscreened hybrid with a share of 1/ε∞ = 0.081 of exact exchange (with ε∞ from HSE06 in our DFT code); the meta-GGA r²SCAN; or the GGA PBEsol. With less exact exchange a trapped carrier tends to spread further. The cell has 216 sites, on r²SCAN's lattice from our DFT code, with the Γ point alone, a cutoff of 400 eV and the PAW files Au, Ge_GW and Si_GW. The starting structure and the spin came from an earlier search over sites, shapes and spins, in r²SCAN and HSE06 in our DFT code. That state was first relaxed more tightly in HSE06 in that program. HSE06 relaxed it at that spin, aiming at forces under 0.05 eV/Å. Each method was then made self-consistent at that one structure and spin, from HSE06's orbitals. To show the one k-point's error, which is probably smaller in the hybrids, PBEsol was also run on a 2×2×2 Monkhorst–Pack mesh. The contact term includes VASP's perturbative term for the core's polarisation at Au, which VASP finds with a GGA's potential in every method. It leaves out the frozen core's polarisation at Ge and Si. No quadrupole coupling is given for Au and Ge, as the field gradient there depends too much on the PAW file or on spin–orbit coupling. The calculation is scalar-relativistic, with no spin–orbit coupling, and so has no g shift and no orbital term. It has no vibrations either. Nuclear spins, moments and abundances are from EasySpin's table, after Stone (IAEA INDC(NDS)-0658 and 0650).", "lab_check": "For transition-metal guests' own nuclei, the method missed its check against 28 measured couplings: HSE06's median error in a coupling's size was 39%, with 8 within 30%. DD-PBE0's was 39%, r²SCAN's 51% and PBEsol's 48%. Even the 16 d³ and d⁵ ions of V to Fe, which have little orbital moment, were all too small in size in HSE06, by 30 to 57%. The 5 d⁷ and d⁸ ions of Co, Ni and Cu, whose orbital term is left out, were all too large, by 15 to 216%. For nuclei other than transition-metal guests' own, the method passed its check against 73 measured couplings of 45 centres: HSE06's median error in a coupling's size was 7%, with 65 within 30%. DD-PBE0's was 7%, r²SCAN's 10% and PBEsol's 19%. HSE06's median error in 16 measured quadrupole couplings' sizes was 8%, and 58 of 71 centres had the point group of their source's model. Signs weren't checked, and many of the measured values were read from abstracts or from others' tables. Another 8 measured centres have no finished calculation.", "known_error": "In tests in HSE06 on a few centres, the largest coupling of the atom with the most spin changed by up to 7% in a cell twice as large (5 centres, in SiC, AlN, Si₃N₄ and HfO₂), by up to 3% with a higher cutoff and finer grids (9 centres), and by under 1% when relaxed further (10). In the first two of those tests, weaker couplings changed by up to 11% and 6%. All of those were at the Γ point. For five more centres in smaller cells of InGaZnO₄, In₂O₃ and ZnO, three of them at a mean-value point, the higher cutoff and finer grids changed none by over 4%. In narrower gaps the spin reaches further, and the errors are larger: for Se⁺ in Si, in PBEsol, 512 sites on a mesh changed the nearest Si's coupling by about 20%, and a weaker one by over a factor of two. Each PAW file was tested on a few small radicals or free ions, against all-electron X2C in PySCF in the same functional, with the coupling's operator by our own code. Each isotope below has VASP's error in a for the worst test with s-like spin, and for the worst with pure p or d spin, whose a comes from polarisation alone, where there was such a test. Those errors are percentages of the all-electron HSE06 value, and a positive one lies on the side away from zero. With p or d spin, much of r²SCAN's and PBEsol's difference from HSE06 in a is this error in the core's treatment, so b and the atoms' spins compare the functionals more fairly. The field gradients weren't tested in that way. Quadrupole couplings of B, Zn, Ga, Ge and In may be somewhat off. Searching 47 defects again, with three times the random moves, found a state that was over 0.1 eV lower at 5 of their 154 stable charges (3%), all in oxides.", "definitions": "Couplings are for H = S·A·I, with the state's whole spin S, and include the sign of the isotope's magnetic moment. The isotropic part a is the contact term. The axial part b is half of the dipolar principal value of largest size, so an axial tensor has a + 2b along its axis and a − b across it. At g = 2, 28.0 MHz splits a line by 1 mT. Vzz is the electric field gradient's principal value of largest size, and η is |Vxx − Vyy|/|Vzz|. In the methods other than HSE06, b and Vzz are from the principal values whose axes lie nearest to HSE06's. An atom's spin is the net spin, in electrons, of all the space that is nearer to it than to any other atom, so a vacancy's is shared among its neighbours. The parts by angular momentum are those within its PAW sphere, which misses much of a diffuse orbital and can take in some of a neighbour's. Places are in Å from the defect's middle. They and the axes are in the Cartesian frame of the primitive cell below. A small v is a vacancy.", "notes": ["The search's lowest state in HSE06 was a quartet. The distorted doublet just above it is given by our choice, since a hybrid can favour a high spin too much.", "Another state, with S = 3/2, was relaxed too, and in HSE06 lies 0.04 eV below this one, which is too close to tell which is the ground state.", "In PBEsol the largest coupling of the atom with the most spin differs between the one k-point and the mesh by 23% of the larger, so the other methods' values may be rough too.", "Spin lies in the d shell of Au. Except in high-spin d⁵ and octahedral d³, the missing orbital term can change its couplings by up to a factor of three, or even their sign.", "The energy changes little in HSE06 as the spin is shared otherwise among its atoms, so a real centre may share it otherwise, or show an average."], "structure_in_HSE06": {"in_words": "One Au lies on a 4-fold site of Si, with 4 Ge at 2.47 to 2.48 Å.", "atoms_as_element_x_y_z_spin": ["Au 0.00 0.00 0.00 0.16", "Ge 1.43 -1.32 1.53 0.09", "Ge -1.43 -1.32 -1.53 0.09", "Ge -1.43 1.33 1.53 0.09", "Ge 1.43 1.33 -1.53 0.09"]}, "spin_on_all_atoms_by_element": {"HSE06": {"Au": 0.16, "Ge": 0.57, "Si": 0.27}, "DD-PBE0": {"Au": 0.15, "Ge": 0.55, "Si": 0.31}, "r²SCAN": {"Au": 0.15, "Ge": 0.56, "Si": 0.29}, "PBEsol": {"Au": 0.13, "Ge": 0.53, "Si": 0.33}, "PBEsol on the mesh": {"Au": 0.13, "Ge": 0.53, "Si": 0.34}}, "isotopes": {"¹⁹⁷Au": {"I": "3/2", "γ/2π_MHz/T": 0.741, "Q_barn": 0.547, "natural_abundance_percent": 100.0, "tests_on_radicals": {"with pure d spin": {"all_electron_a_in_HSE06_MHz": -179, "VASP's_error_percent": {"HSE06": -9, "PBEsol": 14}}, "with s-like spin": {"all_electron_a_in_HSE06_MHz": 2786, "VASP's_error_percent": {"HSE06": 5, "r²SCAN": 8, "PBEsol": 12}}, "VASP's_error_in_b_in_HSE06_percent": 25}}, "⁷³Ge": {"I": "9/2", "γ/2π_MHz/T": -1.49, "Q_barn": -0.19, "natural_abundance_percent": 7.73, "tests_on_radicals": {"with s-like spin": {"all_electron_a_in_HSE06_MHz": -209, "VASP's_error_percent": {"HSE06": 1, "r²SCAN": -2, "PBEsol": 1}}, "with pure p spin": {"all_electron_a_in_HSE06_MHz": -60.2, "VASP's_error_percent": {"HSE06": -3, "r²SCAN": -14, "PBEsol": 0}}, "VASP's_error_in_b_in_HSE06_percent": 1}}, "²⁹Si": {"I": "1/2", "γ/2π_MHz/T": -8.465, "natural_abundance_percent": 4.6832, "tests_on_radicals": {"with s-like spin": {"all_electron_a_in_HSE06_MHz": -416, "VASP's_error_percent": {"HSE06": 1, "r²SCAN": -5, "PBEsol": 2}}, "with pure p spin": {"all_electron_a_in_HSE06_MHz": -145, "VASP's_error_percent": {"HSE06": 3, "r²SCAN": -15, "PBEsol": 8}}, "VASP's_error_in_b_in_HSE06_percent": -1}}}, "about_the_shells": "No symmetry was imposed on the runs. The approximate point group has those of the crystal's operations that keep the nearby atoms within 0.07 Å (0.2 Å in a flexible network, if its bonds match), and the main spins and their couplings within 15%, in HSE06 or on a mesh if one was run. Spins and tensors are averaged over it, since the supercell and its k-point often have less symmetry than the defect. Where they split like nuclei by more than that, the group found is too low. A shell is the nuclei of one element that lie about as far from the defect's middle and whose principal values match within about 5% of the largest, by symmetry or by chance. Its values are their mean, and its place, neighbours and axis are those of one of them. Only the defect's own atoms, those with the most spin and the most strongly coupled are given, and none that lies nearly as close to the defect's image in the next cell. The values are for one frozen structure, whose spin can be gathered on fewer atoms than ESR finds. A real centre that hops or tunnels between like distortions shows their average, and one on another of the host's sites may differ.", "approximate_point_group": "D2", "shells": [{"nucleus": "¹⁹⁷Au", "count": 1, "role": "the defect's own and the one with the most spin in HSE06", "place_Å": "0.00 0.00 0.00", "neighbours": "4 Ge at 2.47 to 2.48 Å", "spin_on_each_atom": {"HSE06": 0.161, "DD-PBE0": 0.148, "r²SCAN": 0.153, "PBEsol": 0.132, "PBEsol on the mesh": 0.134}, "spin_in_its_sphere_in_HSE06": {"s": -0.003, "p": 0.069, "d": 0.039}, "isotropic_a_MHz": {"HSE06": -36.2, "DD-PBE0": -23.0, "r²SCAN": -34.2, "PBEsol": -11.2, "PBEsol on the mesh": -11.8}, "core's_part_of_a_in_HSE06_MHz": -4.95, "axial_b_MHz": {"HSE06": 11.5, "DD-PBE0": 9.91, "r²SCAN": 10.2, "PBEsol": 8.45, "PBEsol on the mesh": 5.52}, "principal_values_in_HSE06_MHz": [-49.0, -46.3, -13.2], "axis_of_b_in_HSE06": "1.00 0.00 0.00"}, {"nucleus": "⁷³Ge", "count": 4, "place_Å": "1.43 1.33 -1.53", "from_the_nearest_atom_with_the_most_spin_Å": 2.48, "neighbours": "3 Si at 2.36 to 2.43 Å and 1 Au at 2.48 Å", "spin_on_each_atom": {"HSE06": 0.091, "DD-PBE0": 0.079, "r²SCAN": 0.083, "PBEsol": 0.069, "PBEsol on the mesh": 0.069}, "spin_in_its_sphere_in_HSE06": {"s": 0.005, "p": 0.045, "d": 0.002}, "isotropic_a_MHz": {"HSE06": -16.2, "DD-PBE0": -13.3, "r²SCAN": -14.8, "PBEsol": -11.3, "PBEsol on the mesh": -11.4}, "axial_b_MHz": {"HSE06": -5.0, "DD-PBE0": -4.31, "r²SCAN": -4.58, "PBEsol": -3.68, "PBEsol on the mesh": -3.42}, "principal_values_in_HSE06_MHz": [-26.2, -11.5, -10.8], "axis_of_b_in_HSE06": "0.74 0.49 -0.45"}, {"nucleus": "²⁹Si", "count": 4, "place_Å": "2.73 -2.70 0.02", "from_the_nearest_atom_with_the_most_spin_Å": 3.84, "neighbours": "4 Ge at 2.40 to 2.43 Å", "spin_on_each_atom": {"HSE06": 0.023, "DD-PBE0": 0.022, "r²SCAN": 0.021, "PBEsol": 0.02, "PBEsol on the mesh": 0.018}, "spin_in_its_sphere_in_HSE06": {"s": 0.001, "p": 0.006, "d": 0.002}, "isotropic_a_MHz": {"HSE06": -11.5, "DD-PBE0": -10.1, "r²SCAN": -12.4, "PBEsol": -9.08, "PBEsol on the mesh": -10.4}, "axial_b_MHz": {"HSE06": -2.46, "DD-PBE0": -2.24, "r²SCAN": -2.19, "PBEsol": -1.94, "PBEsol on the mesh": -1.43}, "principal_values_in_HSE06_MHz": [-16.4, -9.41, -8.57], "axis_of_b_in_HSE06": "0.69 -0.53 -0.50"}, {"nucleus": "²⁹Si", "count": 4, "place_Å": "2.83 -0.01 -2.86", "from_the_nearest_atom_with_the_most_spin_Å": 4.02, "neighbours": "4 Ge at 2.36 to 2.40 Å", "spin_on_each_atom": {"HSE06": 0.019, "DD-PBE0": 0.019, "r²SCAN": 0.019, "PBEsol": 0.019, "PBEsol on the mesh": 0.019}, "spin_in_its_sphere_in_HSE06": {"s": 0.001, "p": 0.006, "d": 0.002}, "isotropic_a_MHz": {"HSE06": -4.53, "DD-PBE0": -4.66, "r²SCAN": -7.33, "PBEsol": -4.99, "PBEsol on the mesh": -5.6}, "axial_b_MHz": {"HSE06": -2.32, "DD-PBE0": -2.27, "r²SCAN": -2.27, "PBEsol": -2.07, "PBEsol on the mesh": -2.04}, "principal_values_in_HSE06_MHz": [-9.16, -2.58, -1.84], "axis_of_b_in_HSE06": "0.75 -0.37 -0.54"}, {"nucleus": "⁷³Ge", "count": 4, "place_Å": "-4.14 4.14 1.38", "from_the_nearest_atom_with_the_most_spin_Å": 6.01, "neighbours": "4 Si at 2.40 to 2.42 Å", "spin_on_each_atom": {"HSE06": 0.017, "DD-PBE0": 0.016, "r²SCAN": 0.017, "PBEsol": 0.016, "PBEsol on the mesh": 0.013}, "spin_in_its_sphere_in_HSE06": {"s": 0.002, "p": 0.009, "d": 0.001}, "isotropic_a_MHz": {"HSE06": -5.74, "DD-PBE0": -5.4, "r²SCAN": -6.28, "PBEsol": -5.72, "PBEsol on the mesh": -5.56}, "axial_b_MHz": {"HSE06": -1.05, "DD-PBE0": -0.99, "r²SCAN": -1.03, "PBEsol": -0.93, "PBEsol on the mesh": -0.67}, "principal_values_in_HSE06_MHz": [-7.84, -4.76, -4.61], "axis_of_b_in_HSE06": "0.68 -0.56 -0.48"}, {"nucleus": "²⁹Si", "count": 4, "place_Å": "5.53 -5.53 0.00", "from_the_nearest_atom_with_the_most_spin_Å": 7.82, "neighbours": "4 Ge at 2.40 to 2.41 Å", "spin_on_each_atom": {"HSE06": 0.009, "DD-PBE0": 0.009, "r²SCAN": 0.009, "PBEsol": 0.009, "PBEsol on the mesh": 0.007}, "spin_in_its_sphere_in_HSE06": {"s": 0.001, "p": 0.004}, "isotropic_a_MHz": {"HSE06": -4.5, "DD-PBE0": -4.39, "r²SCAN": -6.0, "PBEsol": -4.79, "PBEsol on the mesh": -6.5}, "axial_b_MHz": {"HSE06": -1.21, "DD-PBE0": -1.23, "r²SCAN": -1.25, "PBEsol": -1.25, "PBEsol on the mesh": -0.62}, "principal_values_in_HSE06_MHz": [-6.92, -3.36, -3.23], "axis_of_b_in_HSE06": "0.69 -0.62 -0.37"}, {"nucleus": "²⁹Si", "count": 4, "place_Å": "5.57 0.00 -5.57", "from_the_nearest_atom_with_the_most_spin_Å": 7.88, "neighbours": "4 Ge at 2.39 to 2.40 Å", "spin_on_each_atom": {"HSE06": 0.008, "DD-PBE0": 0.009, "r²SCAN": 0.009, "PBEsol": 0.009, "PBEsol on the mesh": 0.009}, "spin_in_its_sphere_in_HSE06": {"p": 0.004}, "isotropic_a_MHz": {"HSE06": -3.21, "DD-PBE0": -3.22, "r²SCAN": -4.84, "PBEsol": -3.68, "PBEsol on the mesh": -3.25}, "axial_b_MHz": {"HSE06": -1.15, "DD-PBE0": -1.22, "r²SCAN": -1.25, "PBEsol": -1.28, "PBEsol on the mesh": -1.21}, "principal_values_in_HSE06_MHz": [-5.5, -2.11, -2.01], "axis_of_b_in_HSE06": "0.70 -0.32 -0.63"}, {"nucleus": "⁷³Ge", "count": 4, "place_Å": "4.20 1.40 -4.21", "from_the_nearest_atom_with_the_most_spin_Å": 6.11, "neighbours": "4 Si at 2.39 to 2.40 Å", "spin_on_each_atom": {"HSE06": 0.015, "DD-PBE0": 0.014, "r²SCAN": 0.015, "PBEsol": 0.014, "PBEsol on the mesh": 0.014}, "spin_in_its_sphere_in_HSE06": {"s": 0.001, "p": 0.009, "d": 0.001}, "isotropic_a_MHz": {"HSE06": -3.15, "DD-PBE0": -2.97, "r²SCAN": -3.82, "PBEsol": -3.31, "PBEsol on the mesh": -2.87}, "axial_b_MHz": {"HSE06": -0.96, "DD-PBE0": -0.94, "r²SCAN": -0.98, "PBEsol": -0.9, "PBEsol on the mesh": -0.89}, "principal_values_in_HSE06_MHz": [-5.07, -2.25, -2.13], "axis_of_b_in_HSE06": "0.70 0.43 -0.58"}], "agreement_between_methods": {"about": "Each is against HSE06. The overlap is 1 − Σ|s − s′|/Σ(|s| + |s′|) over all atoms, and is 1 where their spins are the same. The counts and the mean are over the shells above that have a principal value of 5 MHz or more in HSE06, and the mean is of the changes' sizes, in the principal value whose axis lies nearest to that of HSE06's largest.", "DD-PBE0": {"overlap_of_the_atoms'_spins": 0.93, "shells_with_the_same_sign_of_a": "8 of 8", "same_strongest_shell": true, "mean_change_in_the_largest_principal_value_percent": 9}, "r²SCAN": {"overlap_of_the_atoms'_spins": 0.95, "shells_with_the_same_sign_of_a": "8 of 8", "same_strongest_shell": true, "mean_change_in_the_largest_principal_value_percent": 15}, "PBEsol": {"overlap_of_the_atoms'_spins": 0.87, "shells_with_the_same_sign_of_a": "8 of 8", "same_strongest_shell": true, "mean_change_in_the_largest_principal_value_percent": 16}}, "host_crystal": {"space_group": "F-43m", "primitive_cell_Å": ["2.7734 -2.7734 0.0000", "-2.7734 0.0000 -2.7734", "2.7734 2.7734 0.0000"], "supercell_matrix": [[3, 6, 3], [3, 0, 3], [3, 0, -3]], "nearest_image_Å": 16.6}, "run_times": ["a rough start in PBEsol or PBEsol+U, an HSE06 relaxation, and the couplings in HSE06 and then in the three other methods, and in PBEsol on a mesh, in VASP (216 atoms): 8,384 s on 32 vCPUs (AMD EPYC).", "a rough start in PBEsol or PBEsol+U and an HSE06 relaxation of the other state, in VASP (216 atoms): 2,783 s on 32 vCPUs (AMD EPYC)."]}